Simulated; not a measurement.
{"formula": "TmAuAl", "space_group": "Pnma", "property": "optical response and colour of a metal", "method": {"name": "r²SCAN", "program": "our DFT code", "known_error": "In our tests on 21 metals, its reflectance near 633 nm missed the measured one by 4 percentage points in the median, but by 19 to 28 in copper, TiN and AuAl₂, and in an earlier test by 38 in VN."}, "notes": ["The spectrum is that of independent particles, without local fields or spin–orbit coupling. The free electrons' damping isn't calculated, but taken as 0.1 eV. The transitions between bands are smeared by 0.1 eV, and their lifetimes, which would smooth peaks and dips, are left out.", "A reflectance is a flat surface's at normal incidence, and the colour is that of its mirror reflection in daylight. They and ε are means over polarisations. The film is free-standing and has that mean ε, and the sunlight is AM1.5G. The sphere is far smaller than the wavelength, and a value for a range is a mean over photon energy.", "r²SCAN puts the filled d bands of Au too high, so any transitions from them begin too low, in a true metal by some tenths of an eV. The 4f electrons of Tm are held in the core, so every transition from or to them is missing.", "The lowest plasmon is taken as the first energy at which ε₁ rises through zero with an ε₂ under 2, or under 5 if that zero is sharp. The strongest peak of energy loss can lie far higher. Over 8 eV ε₁ often grazes zero, so the plasmon can be many eV wide, and another zero could have counted. Its energy hasn't been tested against measurement.", "The remaining notes are on the crystal's structure and ground state.", "Tm is calculated as trivalent, with its 4f electrons held in the core, so their moment and levels are left out. Its PAW file is pslibrary's, regenerated with an added f projector that was set by agreement with VASP.", "The ground state's values with spin–orbit coupling are our DFT code's without it, plus the changes that VASP finds in r²SCAN, since our DFT code can't add it with our PAW files that hold 4f electrons in the core."], "structure": {"cell": {"a": 7.068, "b": 4.395, "c": 7.716}, "sites": [["Tm", "4c", 0.0086, 0.25, 0.1975], ["Au", "4c", 0.2834, 0.25, 0.9044], ["Al", "4c", 0.1721, 0.25, 0.5775]], "relaxed_in": "r²SCAN", "starting_structure": "a calculated one from the Materials Project"}, "values": {"unscreened_plasma_energy_of_free_electrons_eV": 3.74, "least_unscreened_plasma_energy_over_polarisations_eV": 2.89, "polarisation_of_plasmon_and_onset": "along b", "lowest_plasmon_eV": 14.16, "interband_onset_eV": null, "reflectance_percent": {"450 nm": 46, "550 nm": 54, "633 nm": 55, "650 nm": 55}, "permittivity_at_633_nm": {"ε1": -0.62, "ε2": 17}, "interband_ε2": {"0.5 eV": 50, "0.75 eV": 35, "1 eV": 35, "1.25 eV": 28, "1.5 eV": 23, "2 eV": 18, "3 eV": 9.3, "5 eV": 8.6}, "plasmonic_quality_−ε1/ε2_at_633_nm": 0.04, "colour_CIELAB": {"L*": 79, "a*": 0, "b*": 9, "C*": 9}, "sunlight_absorbed_by_an_opaque_piece_percent": 42, "daylight_through_a_10_nm_film_percent": 29, "width_of_hyperbolic_range_eV": 0.0, "absorption_of_a_small_sphere_in_water_um2_per_um3": {"400 to 700 nm": 21, "700 to 1350 nm": 5.7}, "mean_interband_ε2_from_800_to_2500_nm": 33}, "ground_state": {"method": "r²SCAN", "program": "our DFT code", "energy_above_hull_meV_per_atom": 5, "magnetic_order_without_4f_moments": "none"}, "notes_on_the_results": {"notes": ["The free electrons' plasma energy is 3.74 eV (2.9 along a, 4.8 along b and 3.3 along c). The plasmon is given for light polarised along b, where the crystal conducts best. That polarisation's ε₁ first rises through zero at 2.37 eV, but with an ε₂ of 8.0 that is too damped to count as a plasmon. The lowest zero that is sharp, or has little loss, is the plasmon at 14.16 eV.", "Up to 8 eV, the mean ε₂ of the transitions between bands has a local peak of 8.7 at 4.9 eV. For light polarised along b, the ε₂ of the transitions between bands is already over 1 at 0.3 eV, the lowest energy that is looked at, so no onset is given. A clear window, in which it stays under 1 just above the plasmon, is looked for only where the plasmon lies under 5 eV.", "At 633 nm, by axis, ε is −10 + 16i along a, −2.0 + 11i along b and 10 + 25i along c. Depending on the polarisation, it reflects 65% along a, 48% along b and 53% along c, a contrast of 17 points.", "The absorption of a small sphere of it in water has no strong, clear peak between 0.5 and 5 eV, but rises to 53 μm² per μm³ by 5 eV. The sphere's plasmon needs ε₁ near −3.5 and a small ε₂.", "From 2.37 eV to 3.99 eV, ε₁ is negative for one polarisation and positive for another, and that is the widest of several such stretches. But to count as hyperbolic it has to be larger in size than ε₂ in both, and no such range is 0.05 eV wide. Within that stretch it comes nearest at 2.68 eV, where ε is −1.0 + 7.0i along a, 4.4 + 9.0i along b and −7.9 + 16i along c.", "The remaining notes are on the crystal's structure and ground state.", "The crystal lies 5 meV per atom above another structure of this formula, one built by analogy with a form of LuAuAl, in space group P-62m."]}, "run_times": {"this_property": ["Our DFT code, r²SCAN single point with independent-particle optics (12 atoms, 240 k-points, 89 empty bands): 41 min on 4 vCPUs (AMD EPYC)."]}}